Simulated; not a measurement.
{"case": "S in place of Si at the interface of SiO₂ on Si(001), model with a dimer", "method": "The results below are calculated by density functional theory, and not measured. Each follows the name of its functional. The learned potential PET-MAD relaxed 278 starting structures. From its lowest, undistorted sites and displacements of the best, r²SCAN in our DFT code (PAW, 500 eV, Gaussian smearing of 0.1 eV) relaxed 43 to 0.02 eV/Å on a shifted 3×3 k-mesh, and gave the listed sites' values on 6×6. The slab has a dipole correction. Its two ends are held, at the distance that PET-MAD's relaxation or else the clean cell gave, unless r²SCAN's stress across it was over 0.3 GPa and so reset that. HSE06, also in our DFT code, ran on the whole cell at r²SCAN's structures. Its value is its difference from r²SCAN on 3×3, added to r²SCAN's. Taking that on 2×2 instead moves the energies and shifts that are given by up to 0.01 eV. For the lower density, only each region's lowest site, and any undistorted rival of a distorted one, were relaxed again by r²SCAN in a wider cell, with spin where they had it and values on 3×3. The meshes leave a change of under about 0.03 eV between the densities unresolved. A site has spin only where a moment is given. Nothing has spin–orbit coupling.", "check_against_measurements": "This method failed its check against measurements: at Si/SiO₂, r²SCAN missed six segregation energies from silicon's interior by 0.46 eV (root mean square), binding all five donors and acceptors 0.4 to 0.5 eV too weakly, and HSE06 did no better. Four energies that involve the oxide's interior put the dopant 2.5 to 4.6 eV too high there, and five potential steps missed measured changes in the band offset, mostly at unknown densities of dopant, by 1.06 eV, against 0.64 eV for guessing no change. No measurement tested the offsets themselves, which site is lowest, or any interface but SiO₂ on Si and on SiC.", "numerical_checks": "In 13 cases at insulators, r²SCAN single points in VASP came within 0.06 eV of our DFT code's for one segregation energy each and any shift, and a finer k-mesh moved those by up to 0.03 eV. A longer search found one lower site for that energy, of N by 0.18 eV, and a form of Se in Si that only a dense sheet can take.", "limits": "This is one ordered interface at 0 K, with one dopant atom in each cell. It has no steps, dislocations, vacancies, clusters or second phases, which can dominate a real sample, and nothing tests whether so much of the dopant would dissolve.", "interface": "Calculated figures here are r²SCAN's, unless another method is named. The slab has 29 Å of Si(001), at r²SCAN's lattice constant (a = 5.444 Å), under 14 Å of SiO₂. The oxide is one small network of SiO₄ tetrahedra, of about 2.2 g/cm³ on average, which stands in for the glass but repeats with the cell. The middle of its widest cage is about 2.9 Å from the nearest atom. No bond dangles, and hydrogen closes both outer faces. The cell has four Si atoms that bond both to O and to the semiconductor, with which they are counted. They lie in one plane, and of them two have one O neighbour and two have two O neighbours. One O atom bridges two of them. Two of them form a dimer. It is from 288 networks that were annealed by switching bonds under a model of springs. Of the denser ones with this bonding, the learned potential PET-MAD picked and annealed four of low energy, and r²SCAN's energies chose among those. A real interface has many local structures, and this is only one. It was relaxed in r²SCAN with its top free, and its outer atoms at both ends are held from then on. Two dozen coolings of 3 ps with PET-MAD, which began at 700 to 1900 K, all returned to it.", "definitions": "The segregation energy is that of the cell with S on the lowest site found at the interface, less that with it on the lowest found in one side's interior, both in place of Si. It is negative where the dopant prefers the interface, which reaches from about 3.9 Å under the boundary to 4.0 Å over it. The boundary is the height at which Si, below, meets SiO₂. The energies in sites count from that lowest site at the interface. Every cell is neutral and has one dopant, so in an interior too the dopants form a sheet. Its carriers can pass to the other side, 1 to 2 nm away, so that reference isn't a bulk crystal's at a set Fermi level. The shift, or potential step, is the rise that the dopant gives to the bands of SiO₂ against those of Si, from the electrostatic potential at each side's deep atoms. S was also tried in place of O or as an interstitial, with DFT only where the potential put that near the lowest. Sites that replace different atoms are compared at the chemical potentials that the crystals Si and SiO₂ set, which is the oxygen-poor limit, with silica or germania in the quartz form.", "warnings": ["Some of these results are doubtful; see the notes after them."], "dopant_density_in_1e14_per_cm2": 1.69, "segregation_energy_eV": {"from the interior of Si": {"r2SCAN": null, "HSE06": null}, "from the interior of SiO₂": {"r2SCAN": null, "HSE06": null}}, "potential_step_eV": {"r2SCAN": null, "HSE06": null}, "lowest_site_at_the_interface": {"relaxed_in": "r2SCAN", "place": "the second atomic layer of Si", "sort": "in place of Si", "height_over_the_boundary_A": -1.4, "neighbours": "2 Si at 2.19 to 2.21 Å", "replaces_atom": 8, "moved_off_that_site_A": 0.5, "an_atom_beside_it_bonds_to_one_beside_its_copy_in_the_next_cell": true, "largest_move_of_another_atom_A": 0.9}, "partition_energy_eV": {"inside SiO₂ less inside Si": {"r2SCAN": null, "HSE06": null}}, "at_a_lower_density_in_r2SCAN": {"dopant_density_in_1e14_per_cm2": 0.84, "segregation_energy_eV": {"from the interior of Si": -0.4, "from the interior of SiO₂": null}, "potential_step_eV": -0.27, "neighbours_at_the_interface": "3 Si at 2.26 to 2.32 Å"}, "over_all_sorts_of_site_in_r2SCAN": {"lowest_sort": {"at the interface": "in place of O", "inside Si": "in place of Si"}, "segregation_energy_eV": {"from the interior of Si": -2.63}, "potential_step_eV": -0.02}, "sites": [{"relaxed_in": "r2SCAN", "place": "the interior of Si", "sort": "in place of Si", "height_over_the_boundary_A": -12.8, "neighbours": "4 Si at 2.46 to 2.49 Å", "replaces_atom": 37, "counts_as_the_interface": false, "energy_eV": {"r2SCAN": 0.98, "HSE06": 1.13}}, {"relaxed_in": "r2SCAN", "place": "the sixth atomic layer of Si", "sort": "in place of Si", "height_over_the_boundary_A": -7.3, "neighbours": "4 Si at 2.43 to 2.56 Å", "replaces_atom": 24, "counts_as_the_interface": false, "energy_eV": {"r2SCAN": 1.01}, "raises_the_upper_ends_levels_against_the_lowers_by_eV": {"r2SCAN": -0.16}}, {"relaxed_in": "r2SCAN", "place": "the third atomic layer of Si", "sort": "in place of Si", "height_over_the_boundary_A": -3.5, "neighbours": "2 Si at 2.22 Å", "replaces_atom": 10, "an_atom_beside_it_bonds_to_one_beside_its_copy_in_the_next_cell": true, "largest_move_of_another_atom_A": 0.9, "counts_as_the_interface": true, "energy_eV": {"r2SCAN": 0.15}, "potential_step_eV": {"r2SCAN": null}}, {"relaxed_in": "r2SCAN", "place": "the second atomic layer of Si", "sort": "in place of Si", "height_over_the_boundary_A": -1.8, "neighbours": "3 Si at 2.31 to 2.33 Å", "replaces_atom": 7, "moment_muB": {"r2SCAN": 0.7}, "counts_as_the_interface": true, "energy_eV": {"r2SCAN": 0.69}, "potential_step_eV": {"r2SCAN": -0.46}}, {"relaxed_in": "r2SCAN", "place": "the second atomic layer of Si", "sort": "in place of Si", "height_over_the_boundary_A": -1.7, "neighbours": "2 Si at 2.18 to 2.20 Å", "replaces_atom": 5, "an_atom_beside_it_bonds_to_one_beside_its_copy_in_the_next_cell": true, "largest_move_of_another_atom_A": 0.8, "counts_as_the_interface": true, "energy_eV": {"r2SCAN": 0.02, "HSE06": 0.02}, "potential_step_eV": {"r2SCAN": null, "HSE06": null}}, {"relaxed_in": "r2SCAN", "place": "the second atomic layer of Si", "sort": "in place of Si", "height_over_the_boundary_A": -1.6, "neighbours": "2 Si at 2.20 to 2.22 Å", "replaces_atom": 7, "an_atom_beside_it_bonds_to_one_beside_its_copy_in_the_next_cell": true, "largest_move_of_another_atom_A": 0.8, "counts_as_the_interface": true, "energy_eV": {"r2SCAN": 0.07}, "potential_step_eV": {"r2SCAN": null}}, {"relaxed_in": "r2SCAN", "place": "the second atomic layer of Si", "sort": "in place of Si", "height_over_the_boundary_A": -1.4, "neighbours": "2 Si at 2.19 to 2.21 Å", "replaces_atom": 8, "moved_off_that_site_A": 0.5, "an_atom_beside_it_bonds_to_one_beside_its_copy_in_the_next_cell": true, "largest_move_of_another_atom_A": 0.9, "counts_as_the_interface": true, "energy_eV": {"r2SCAN": 0.0, "HSE06": 0.0}, "potential_step_eV": {"r2SCAN": null, "HSE06": null}}, {"relaxed_in": "r2SCAN", "place": "the second atomic layer of Si", "sort": "in place of Si", "height_over_the_boundary_A": -1.4, "neighbours": "2 Si at 2.20 to 2.22 Å", "replaces_atom": 6, "moved_off_that_site_A": 0.6, "an_atom_beside_it_bonds_to_one_beside_its_copy_in_the_next_cell": true, "largest_move_of_another_atom_A": 0.9, "counts_as_the_interface": true, "energy_eV": {"r2SCAN": 0.06}, "potential_step_eV": {"r2SCAN": null}}, {"relaxed_in": "r2SCAN", "place": "the first atomic layer of Si", "sort": "in place of Si", "height_over_the_boundary_A": -0.9, "neighbours": "3 Si at 2.20 to 2.46 Å", "replaces_atom": 1, "moved_off_that_site_A": 0.6, "largest_move_of_another_atom_A": 1.1, "counts_as_the_interface": true, "energy_eV": {"r2SCAN": 0.67}, "potential_step_eV": {"r2SCAN": 0.14}}, {"relaxed_in": "r2SCAN", "place": "the interface", "sort": "in place of O", "height_over_the_boundary_A": 0.8, "neighbours": "2 Si at 2.09 to 2.16 Å", "replaces_atom": 141, "moved_off_that_site_A": 0.7, "counts_as_the_interface": true, "energy_eV": {"r2SCAN": -1.65, "HSE06": -1.66}, "potential_step_eV": {"r2SCAN": -0.02, "HSE06": -0.03}}, {"relaxed_in": "r2SCAN", "place": "the interface", "sort": "in place of O", "height_over_the_boundary_A": 0.9, "neighbours": "2 Si at 2.10 to 2.16 Å", "replaces_atom": 142, "moved_off_that_site_A": 0.7, "counts_as_the_interface": true, "energy_eV": {"r2SCAN": -1.57}, "potential_step_eV": {"r2SCAN": 0.03}}, {"relaxed_in": "r2SCAN", "place": "the interior of SiO₂", "sort": "in place of O", "height_over_the_boundary_A": 6.6, "neighbours": "2 Si at 2.10 to 2.11 Å", "replaces_atom": 130, "moved_off_that_site_A": 0.6, "counts_as_the_interface": false, "energy_eV": {"r2SCAN": -1.17}}, {"relaxed_in": "r2SCAN", "place": "the interior of SiO₂", "sort": "in place of Si", "height_over_the_boundary_A": 6.8, "neighbours": "4 O at 1.57 to 1.84 Å", "replaces_atom": 104, "moved_off_that_site_A": 0.4, "largest_move_of_another_atom_A": 0.6, "counts_as_the_interface": false, "energy_eV": {"r2SCAN": 8.37}, "raises_the_upper_ends_levels_against_the_lowers_by_eV": {"r2SCAN": 0.45}}, {"relaxed_in": "r2SCAN", "place": "the interior of SiO₂", "sort": "in place of O", "height_over_the_boundary_A": 7.2, "neighbours": "2 Si at 2.10 Å", "replaces_atom": 121, "moved_off_that_site_A": 0.9, "counts_as_the_interface": false, "energy_eV": {"r2SCAN": -1.18}}, {"relaxed_in": "r2SCAN", "place": "the interior of SiO₂", "sort": "in place of Si", "height_over_the_boundary_A": 9.2, "neighbours": "4 O at 1.58 to 1.83 Å", "replaces_atom": 114, "moved_off_that_site_A": 0.5, "largest_move_of_another_atom_A": 0.8, "counts_as_the_interface": false, "energy_eV": {"r2SCAN": 8.34, "HSE06": 8.23}, "raises_the_upper_ends_levels_against_the_lowers_by_eV": {"r2SCAN": 0.23}}], "change_in_an_electrons_potential_energy": {"about": "In r²SCAN, with the dopant on that lowest site: the median over the other atoms in slices of 4 Å, against the deep atoms of Si.", "height_over_the_boundary_A": [-29, -26, -22, -18, -14, -10, -6, -2, 2, 6, 10, 13], "eV": [0.0, 0.0, 0.0, 0.0, 0.0, -0.01, -0.08, -0.25, -0.27, -0.26, -0.26, -0.26]}, "why_null": ["For r²SCAN's segregation energy from Si, HSE06's segregation energy from Si, r²SCAN's shift, HSE06's shift and a shift in sites: a site's form may exist only in a dense sheet, and no wider cell bore it out.", "For r²SCAN's segregation energy from SiO₂, HSE06's segregation energy from SiO₂, r²SCAN's partition energy, HSE06's partition energy and the lower density's energy from SiO₂: such values for the interior of SiO₂ missed measurements by 2.5 eV or more, so the calculated energies in the oxide are given only in sites."], "structures": {"about": "Cartesian positions in Å, both relaxed in r²SCAN. The doped one has the lowest site at the interface, and began from PET-MAD's relaxed structure. Atoms count from 1.", "cell": [[7.6995, 0.0, 0.0], [0.0, 7.6995, 0.0], [0.0, 0.0, 58.105]], "boundary_z": 36.54, "held_atoms": [81, 82, 83, 84, 85, 86, 87, 88, 89, 90, 91, 92, 93, 94, 95, 96, 98, 99, 109, 112, 116, 117, 118, 119, 120, 128, 148, 150, 154, 157], "clean": ["Si 3.830 1.263 35.809", "Si 3.922 6.500 35.862", "Si 7.615 1.590 35.903", "Si 0.097 6.150 36.073", "Si 5.727 1.867 34.569", "Si 5.851 5.806 34.713", "Si 1.895 1.874 34.628", "Si 1.983 5.842 34.683", "Si 5.769 3.874 33.346", "Si 5.833 7.651 33.209", "Si 1.900 7.689 33.209", "Si 1.948 3.868 33.367", "Si 3.854 3.864 31.965", "Si 3.865 7.675 31.903", "Si 0.016 7.686 31.830", "Si 0.014 3.861 31.989", "Si 3.871 1.935 30.589", "Si 3.849 5.754 30.554", "Si 0.018 1.961 30.566", "Si 0.008 5.734 30.543", "Si 5.786 1.942 29.212", "Si 5.777 5.752 29.196", "Si 1.948 1.938 29.214", "Si 1.933 5.751 29.187", "Si 5.779 3.843 27.824", "Si 5.786 0.001 27.861", "Si 1.934 0.001 27.857", "Si 1.942 3.838 27.823", "Si 3.860 3.843 26.462", "Si 3.860 0.000 26.494", "Si 0.009 0.000 26.492", "Si 0.010 3.842 26.474", "Si 3.859 1.914 25.115", "Si 3.860 5.779 25.120", "Si 0.007 1.916 25.118", "Si 0.010 5.775 25.125", "Si 5.783 1.917 23.755", "Si 5.785 5.775 23.761", "Si 1.932 1.917 23.757", "Si 1.933 5.776 23.761", "Si 5.782 3.848 22.401", "Si 5.784 7.695 22.393", "Si 1.931 7.696 22.394", "Si 1.932 3.848 22.402", "Si 3.857 3.848 21.040", "Si 3.857 7.696 21.035", "Si 0.007 7.696 21.033", "Si 0.007 3.848 21.040", "Si 3.856 1.923 19.677", "Si 3.856 5.771 19.675", "Si 0.006 1.924 19.676", "Si 0.006 5.770 19.675", "Si 5.780 1.924 18.315", "Si 5.780 5.772 18.315", "Si 1.931 1.924 18.315", "Si 1.931 5.772 18.314", "Si 5.779 3.848 16.953", "Si 5.779 7.698 16.955", "Si 1.930 7.698 16.955", "Si 1.930 3.848 16.953", "Si 3.854 3.848 15.593", "Si 3.854 7.698 15.594", "Si 0.004 7.698 15.594", "Si 0.004 3.848 15.593", "Si 3.853 1.923 14.232", "Si 3.853 5.774 14.233", "Si 0.003 1.923 14.233", "Si 0.003 5.774 14.233", "Si 5.778 1.924 12.872", "Si 5.778 5.774 12.872", "Si 1.928 1.924 12.872", "Si 1.928 5.774 12.872", "Si 5.777 3.849 11.512", "Si 5.777 7.699 11.512", "Si 1.927 7.699 11.512", "Si 1.927 3.849 11.512", "Si 3.851 3.850 10.153", "Si 3.851 7.699 10.153", "Si 0.002 7.699 10.153", "Si 0.002 3.850 10.153", "Si 3.850 1.925 8.796", "Si 3.850 5.775 8.796", "Si 0.000 1.925 8.796", "Si 0.000 5.775 8.796", "Si 5.775 1.925 7.435", "Si 5.775 5.775 7.435", "Si 1.925 1.925 7.435", "Si 1.925 5.775 7.435", "H 5.775 0.771 6.500", "H 5.775 3.079 6.500", "H 5.775 6.929 6.500", "H 5.775 4.621 6.500", "H 1.925 3.079 6.500", "H 1.925 0.771 6.500", "H 1.925 4.621 6.500", "H 1.925 6.929 6.500", "Si 1.109 3.950 45.165", "Si 5.437 2.076 50.558", "Si 6.949 4.697 50.034", "Si 6.083 6.039 40.873", "Si 1.454 1.525 43.105", "Si 0.910 3.079 47.998", "Si 0.794 5.236 39.064", "Si 4.507 4.910 42.997", "Si 0.337 2.248 38.774", "Si 6.511 1.343 41.305", "Si 6.026 1.675 47.496", "Si 2.618 6.668 44.415", "Si 4.145 6.074 49.707", "Si 3.233 1.539 38.738", "Si 3.758 6.263 38.941", "Si 2.687 3.305 50.398", "Si 4.495 6.831 46.813", "Si 5.667 4.126 45.659", "Si 3.756 2.657 41.415", "H 1.689 3.427 51.462", "H 5.934 0.977 51.385", "H 3.866 7.063 50.750", "H 0.195 5.395 50.906", "O 5.722 5.689 49.702", "O 1.626 0.108 43.859", "O 2.267 5.815 39.336", "O 0.057 1.557 42.300", "O 5.256 5.469 46.432", "O 1.645 3.619 46.664", "O 5.381 2.872 46.626", "O 0.824 3.659 39.358", "O 6.391 3.371 50.792", "O 7.639 1.843 47.582", "O 3.809 6.324 43.363", "O 2.680 1.639 42.053", "O 7.213 4.153 45.229", "O 4.766 4.022 44.323", "O 5.286 2.279 41.771", "O 5.909 5.144 42.211", "O 3.597 2.680 39.808", "O 7.659 0.040 36.420", "O 3.922 0.153 39.166", "O 1.478 2.738 44.167", "O 6.929 1.640 39.766", "O 3.807 1.986 37.297", "O 3.997 5.891 37.389", "O 3.793 6.695 48.260", "O 3.478 4.116 42.036", "O 7.508 5.894 40.150", "O 7.686 4.257 48.649", "O 0.274 5.459 37.543", "O 3.237 4.766 49.974", "O 4.905 5.593 39.848", "O 2.010 2.610 49.087", "O 5.631 0.280 46.811", "O 3.315 7.191 45.774", "O 7.456 2.463 37.278", "O 3.904 2.405 50.969", "O 5.945 7.550 41.372", "O 1.779 5.318 44.667", "O 5.423 1.689 48.990", "O 1.633 1.280 38.684"], "doped": ["Si 3.841 1.261 35.780", "Si 3.872 6.524 35.868", "Si 7.559 1.603 35.867", "Si 0.121 6.163 36.086", "Si 5.711 1.851 34.471", "Si 5.846 5.792 34.619", "Si 1.881 1.928 34.741", "S 2.001 5.667 35.070", "Si 5.759 3.852 33.230", "Si 5.846 7.642 33.106", "Si 1.926 8.397 32.753", "Si 1.935 3.093 32.744", "Si 3.919 3.807 31.746", "Si 3.921 7.712 31.733", "Si -0.017 7.720 31.665", "Si -0.070 3.781 31.760", "Si 3.963 1.912 30.324", "Si 3.837 5.756 30.414", "Si -0.083 1.925 30.290", "Si 0.022 5.731 30.410", "Si 5.779 1.915 28.864", "Si 5.779 5.754 29.043", "Si 1.946 1.920 29.053", "Si 1.932 5.742 29.023", "Si 5.779 3.877 27.600", "Si 5.782 -0.056 27.611", "Si 1.932 -0.011 27.676", "Si 1.941 3.825 27.652", "Si 3.847 3.852 26.261", "Si 3.841 -0.031 26.279", "Si 0.022 -0.028 26.280", "Si 0.022 3.850 26.272", "Si 3.855 1.907 24.924", "Si 3.839 5.765 24.894", "Si 0.008 1.910 24.926", "Si 0.027 5.763 24.900", "Si 5.782 1.910 23.560", "Si 5.783 5.765 23.556", "Si 1.931 1.912 23.557", "Si 1.931 5.765 23.521", "Si 5.781 3.837 22.195", "Si 5.782 7.689 22.190", "Si 1.930 7.697 22.178", "Si 1.931 3.830 22.181", "Si 3.859 3.837 20.825", "Si 3.859 7.693 20.823", "Si 0.003 7.693 20.821", "Si 0.002 3.836 20.825", "Si 3.858 1.916 19.458", "Si 3.856 5.765 19.465", "Si 0.001 1.917 19.457", "Si 0.004 5.765 19.464", "Si 5.779 1.918 18.093", "Si 5.779 5.767 18.100", "Si 1.930 1.918 18.100", "Si 1.930 5.767 18.102", "Si 5.778 3.845 16.734", "Si 5.778 7.691 16.735", "Si 1.929 7.692 16.738", "Si 1.929 3.843 16.737", "Si 3.853 3.845 15.373", "Si 3.852 7.694 15.374", "Si 0.004 7.694 15.374", "Si 0.004 3.845 15.374", "Si 3.852 1.920 14.012", "Si 3.852 5.770 14.010", "Si 0.003 1.920 14.012", "Si 0.003 5.770 14.011", "Si 5.777 1.922 12.650", "Si 5.777 5.772 12.649", "Si 1.927 1.922 12.649", "Si 1.927 5.772 12.648", "Si 5.776 3.847 11.288", "Si 5.776 7.697 11.288", "Si 1.926 7.697 11.287", "Si 1.926 3.847 11.287", "Si 3.851 3.849 9.926", "Si 3.851 7.699 9.926", "Si 0.001 7.699 9.926", "Si 0.001 3.849 9.926", "Si 3.850 1.925 8.567", "Si 3.850 5.775 8.567", "Si 0.000 1.925 8.567", "Si 0.000 5.775 8.567", "Si 5.775 1.925 7.206", "Si 5.775 5.775 7.206", "Si 1.925 1.925 7.206", "Si 1.925 5.775 7.206", "H 5.775 0.771 6.271", "H 5.775 3.079 6.271", "H 5.775 6.929 6.271", "H 5.775 4.621 6.271", "H 1.925 3.079 6.271", "H 1.925 0.771 6.271", "H 1.925 4.621 6.271", "H 1.925 6.929 6.271", "Si 1.108 3.957 45.161", "Si 5.437 2.076 50.558", "Si 6.949 4.697 50.034", "Si 6.109 6.048 40.899", "Si 1.472 1.546 43.093", "Si 0.911 3.082 47.996", "Si 0.779 5.239 39.061", "Si 4.506 4.910 42.999", "Si 0.314 2.245 38.721", "Si 6.536 1.347 41.288", "Si 6.024 1.679 47.496", "Si 2.612 6.679 44.413", "Si 4.145 6.074 49.707", "Si 3.243 1.550 38.716", "Si 3.777 6.288 38.959", "Si 2.687 3.305 50.398", "Si 4.496 6.835 46.808", "Si 5.663 4.124 45.655", "Si 3.764 2.670 41.383", "H 1.689 3.427 51.462", "H 5.934 0.977 51.385", "H 3.866 7.063 50.750", "H 0.195 5.395 50.906", "O 5.722 5.689 49.702", "O 1.633 0.127 43.849", "O 2.286 5.764 39.254", "O 0.077 1.599 42.283", "O 5.262 5.477 46.418", "O 1.644 3.626 46.662", "O 5.373 2.879 46.634", "O 0.766 3.657 39.325", "O 6.391 3.371 50.792", "O 7.637 1.848 47.578", "O 3.801 6.320 43.365", "O 2.703 1.649 42.044", "O 7.209 4.131 45.220", "O 4.755 4.014 44.323", "O 5.304 2.298 41.702", "O 5.917 5.147 42.231", "O 3.564 2.712 39.779", "O 7.623 0.045 36.364", "O 3.853 0.169 39.268", "O 1.503 2.759 44.157", "O 6.970 1.574 39.742", "O 3.931 1.914 37.302", "O 4.117 6.012 37.402", "O 3.798 6.692 48.257", "O 3.489 4.124 42.019", "O 7.548 5.898 40.197", "O 7.687 4.259 48.650", "O 0.183 5.516 37.577", "O 3.237 4.766 49.974", "O 4.929 5.622 39.865", "O 2.010 2.610 49.087", "O 5.629 0.286 46.807", "O 3.312 7.196 45.774", "O 7.357 2.453 37.255", "O 3.904 2.405 50.969", "O 5.975 7.555 41.412", "O 1.756 5.340 44.671", "O 5.423 1.689 48.990", "O 1.644 1.333 38.550"]}, "notes_on_the_results": {"warnings": ["At the interface r²SCAN puts S 1.65 eV lower in place of O, so the main values aren't those of its lowest site.", "At the interface, the lowest site is a distorted one only at the higher density, and the lower density's values take an undistorted one.", "On one or more of the main sites, an atom beside S bonds to one beside its copy in the next cell. A lone dopant may not be able to take that form, so any values at the lower density are the better guide.", "A form of the main sites' sort that r²SCAN puts up to 0.4 eV lower was set aside, in which an atom beside S bonds to one beside its copy in the next cell. Where such forms were tried in a wider cell of bulk-like Si, they didn't survive."]}, "run_times": ["r²SCAN relaxation in our DFT code, 78 runs (158 to 316 atoms): 71 to 700 s each on 16 vCPUs (AMD EPYC, Intel Xeon).", "search of the dopant's sites with the learned potential PET-MAD (158 atoms): 798 s on 16 vCPUs (AMD EPYC).", "r²SCAN single point in our DFT code, 36 runs (2 to 316 atoms): 4 to 350 s each on 16 vCPUs (AMD EPYC).", "r²SCAN single point in our DFT code, 2 runs (158 to 316 atoms): 405 to 408 s each on 32 vCPUs (AMD EPYC).", "HSE06 single point in our DFT code, 9 runs (2 to 158 atoms): 7 to 267 s each on 16 vCPUs (AMD EPYC).", "HSE06 single point in our DFT code, 5 runs (158 atoms): 129 to 142 s each on 32 vCPUs (AMD EPYC).", "r²SCAN relaxation in our DFT code (316 atoms): 499 s on 32 vCPUs (AMD EPYC).", "r²SCAN band edges of a bulk crystal in our DFT code, 2 runs (2 atoms): 4 to 5 s each on 16 vCPUs (AMD EPYC).", "HSE06 band edges of a bulk crystal in our DFT code (2 atoms): 6 s on 16 vCPUs (AMD EPYC)."]}